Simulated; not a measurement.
{"formula": "CuAl", "space_group": "P2_13", "property": "relaxed structure and formation energy", "method": {"name": "r²SCAN", "program": "dft", "known_error": "On alloys and other crystals with few anions or none in our tests, it missed measured formation enthalpies by 0.05 eV per atom and volumes by 1.5% on average. Its competing phases and elements may have used any of our builds. Put on one zero, their energies agreed within 0.13 meV per atom in nine of ten, but about one magnetic run in fifty ended in another state."}, "notes": ["A learned potential took the relaxation's first steps, and DFT finished it. No distortion of lower symmetry was looked for, except any that an order of spins or orbitals brings, so the crystal may be unstable against one.", "The hull is built from a list of measured and predicted phases of these elements, in the same method. Most of those were relaxed by a learned potential and then loosely by DFT, which in a few left the potential's cell as it was.", "In our tests the cohesive energies of 22 transition metals missed by 0.4 eV per atom on average, and a compound carries its elements' errors in proportion.", "The states at the Fermi level are averaged over about 0.1 eV.", "The formation energy is relative to fcc Cu and fcc Al."], "caution": "Some of these results are doubtful; see the notes after them.", "structure": {"cell": {"a": 4.741}, "sites": [["Cu", "4a", 0.1007, 0.1007, 0.1007], ["Al", "4a", 0.4005, 0.4005, 0.4005]], "relaxed_in": "r²SCAN", "before_relaxation": {"source": "a calculated one from the Alexandria database", "space_group": "P2_13", "cell": {"a": 4.792}, "sites": [["Cu", "4a", 0.1006, 0.1006, 0.1006], ["Al", "4a", 0.4005, 0.4005, 0.4005]]}}, "values": {"formation_energy_eV_per_atom": -0.166, "energy_above_hull_meV_per_atom": 72, "cohesive_energy_eV_per_atom": 3.91, "band_gap_eV": 0.0, "states_at_fermi_level_per_eV_per_atom": 0.24, "unenhanced_sommerfeld_coefficient_mJ_per_K2_per_mol_of_atoms": 0.57, "density_g_per_cm3": 5.64, "volume_Å3_per_atom": 13.32, "magnetic_order": "none", "dimensions_of_bonding": 3, "is_polar": false, "nearest_neighbours_Å": {"Cu–Al": 2.46}, "neighbours": {"Cu": "7 Al (1 at 2.46, 3 at 2.55 and 3 at 2.56 Å) and 6 Cu at 2.92 Å", "Al": "7 Cu (1 at 2.46, 3 at 2.55 and 3 at 2.56 Å) and 6 Al at 2.92 Å"}, "lowest_mixture_of_other_formulas": [{"formula": "Cu11Al9", "space_group": "C2/m", "share_of_atoms": 0.769, "formation_energy_eV_per_atom": -0.23, "structure_is_by_analogy": true}, {"formula": "CuAl2", "space_group": "Fm-3m", "share_of_atoms": 0.231, "formation_energy_eV_per_atom": -0.211, "structure_is_from": "the Materials Project"}], "energy_above_that_mixture_meV_per_atom": 60}, "measured": ["Measured on CuAl (C2/m): band gap 0 eV (metallic, no gap).", "Measured on CuAl (body-centered orthorhombic): band gap 0 eV (metallic, no gap).", "Measured on CuAl (body-centered orthorhombic): density 5.13 g/cm³.", "Measured on AlCu (η2, C2/m): formation enthalpy -39.9 kJ/mol.", "Measured on CuAl (C2/m): formation enthalpy -9.5 kcal/mol (298 K).", "Measured on AlCu (C2/m): volume 14.03 Å³/atom (diffraction)."], "notes_on_the_results": {"notes": ["In a separate calculation of its elastic constants at 0 K, a strain lowered the structure's energy, so it came out mechanically unstable. These values are for it undistorted.", "The crystal lies 72 meV per atom above another structure of this formula, a measured one (COD 9017528) in space group C2/m. That structure has a formation energy of −0.238 eV per atom and 13.7 Å³ per atom, and is listed with 10 atoms in its primitive cell. On its own mesh of k-points, that structure's gap is zero in r²SCAN.", "No lower state came from starting with parallel spins."]}, "run_times": {"relaxation_and_ground_state": ["The learned potential PET-MAD, first guess at the structure, which DFT may not use (8 atoms): 13 s on 4 vCPUs (AMD EPYC).", "r²SCAN single point, 5 runs (8 atoms): from 7 s (5×5×5 k-mesh, spin-polarised) to 13 s (432 k-points, spin-polarised, light settings) on 4 vCPUs (AMD EPYC), summing to 51 s.", "r²SCAN relaxation (8 atoms, 432 k-points, 5 steps): 13 s on 4 vCPUs (AMD EPYC).", "r²SCAN single point with band energies (8 atoms, 432 k-points, bands at 121 k-points): 15 s on 4 vCPUs (AMD EPYC).", "Together these used 6.1 vCPU-minutes."]}}